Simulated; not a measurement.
{"formula": "NiPdCuZn", "space_group": "F-43m", "property": "optical response and colour of a metal", "method": {"name": "r²SCAN", "program": "dft", "known_error": "In our tests on 21 metals, its reflectance near 633 nm missed the measured one by 4 percentage points in the median, but by 19 to 28 in copper, TiN and AuAl₂, and in an earlier test by 38 in VN."}, "notes": ["The spectrum is that of independent particles, without local fields or spin–orbit coupling. The free electrons' damping isn't calculated, but taken as 0.1 eV. The transitions between bands are smeared by 0.1 eV, and their lifetimes, which would smooth peaks and dips, are left out.", "A reflectance is a flat surface's at normal incidence, and the colour is that of its mirror reflection in daylight. They and ε are means over polarisations. The film is free-standing and has that mean ε, and the sunlight is AM1.5G. The sphere is far smaller than the wavelength, and a value for a range is a mean over photon energy.", "r²SCAN puts the filled d bands of Cu too high, so any transitions from them begin too low, in a true metal by some tenths of an eV.", "The lowest plasmon is taken as the first energy at which ε₁ rises through zero with an ε₂ under 2, or under 5 if that zero is sharp. The strongest peak of energy loss can lie far higher. Over 8 eV ε₁ often grazes zero, so the plasmon can be many eV wide, and another zero could have counted. Its energy hasn't been tested against measurement."], "values": {"unscreened_plasma_energy_of_free_electrons_eV": 5.4, "lowest_plasmon_eV": 12.44, "interband_onset_eV": null, "reflectance_percent": {"450 nm": 57, "550 nm": 62, "633 nm": 64, "650 nm": 64}, "permittivity_at_633_nm": {"ε1": -9.2, "ε2": 23}, "interband_ε2": {"0.5 eV": 20, "0.75 eV": 42, "1 eV": 41, "1.25 eV": 30, "1.5 eV": 23, "2 eV": 21, "3 eV": 8.8, "5 eV": 4.9}, "plasmonic_quality_−ε1/ε2_at_633_nm": 0.4, "colour_CIELAB": {"L*": 83, "a*": 0, "b*": 5, "C*": 5}, "sunlight_absorbed_by_an_opaque_piece_percent": 36, "daylight_through_a_10_nm_film_percent": 24, "absorption_of_a_small_sphere_in_water_um2_per_um3": {"400 to 700 nm": 19, "700 to 1350 nm": 4.9}, "mean_interband_ε2_from_800_to_2500_nm": 33}, "structure": {"cell": {"a": 5.838}, "sites": [["Ni", "4a", 0, 0, 0], ["Pd", "4b", 0.5, 0.5, 0.5], ["Cu", "4c", 0.25, 0.25, 0.25], ["Zn", "4d", 0.75, 0.75, 0.75]], "relaxed_in": "r²SCAN", "starting_structure": "a calculated one from the Alexandria database"}, "ground_state": {"method": "r²SCAN", "program": "dft", "energy_above_hull_meV_per_atom": 81, "magnetic_order": "none"}, "notes_on_the_results": {"notes": ["The mean ε₁ first rises through zero at 6.02 eV, but with an ε₂ of 3.9 that is too damped to count as a plasmon. With such a loss a zero counts only if its width is under a fifth of its energy, and this one's width is 3.39 eV. The lowest zero that is sharp, or has little loss, is the plasmon at 12.44 eV.", "Up to 8 eV, the mean ε₂ of the transitions between bands has local peaks of 44 at 0.9 eV and 5.1 at 7.0 eV. It is already over 1 at 0.3 eV, the lowest energy that is looked at, so no onset is given. A clear window, in which it stays under 1 just above the plasmon, is looked for only where the plasmon lies under 5 eV.", "The absorption of a small sphere of it in water has no strong, clear peak between 0.5 and 5 eV, but rises to 91 μm² per μm³ by 5 eV. The sphere's plasmon needs ε₁ near −3.5 and a small ε₂.", "The remaining notes are on the crystal's structure and ground state.", "The crystal's relaxation began in space group I-4m2 with 4 atoms in the primitive cell, and ended within 0.03 Å of the higher symmetry of space group F-43m."]}, "run_times": {"this_property": ["r²SCAN single point with independent-particle optics (4 atoms, 11×11×11 k-mesh, 62 bands, k·p interpolation between the k-points): 45 s on 4 vCPUs (AMD EPYC)."]}}